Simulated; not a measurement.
{"formula": "Ca3Ni2O7", "space_group": "Cmc2_1", "property": "Bader charges", "method": {"name": "r²SCAN+U (U = 2.4 eV on Ni), with Bader's analysis of the density", "program": "our DFT code", "known_error": "In our tests on over 100 crystals, our DFT code's and VASP's mean charges of an element differed by 0.01 e in the median, and by about 0.3 e at most, in perchlorates, where our DFT code's match a calculation with all the electrons."}, "notes": ["Sites are numbered by element in the order of the structure's list, and are given only where an element's atoms differ by 0.05 e or more.", "A Bader charge is not an oxidation state: in a salt it's usually smaller, and in an alloy it also counts how the atoms share the space.", "Our own script averages the atoms' charges, and gives any maximum of the density on a bond between two like atoms of a non-metal or metalloid to those atoms.", "Electrons between the atoms, as in an electride, count as an atom's unless the density has a maximum there.", "The remaining notes are on the crystal's structure and ground state.", "r²SCAN+U can choose the wrong magnetic order, or give one to a crystal that really has none."], "caution": "The crystal's structure or ground state is in some doubt; see the notes after the results.", "values": {"mean_charges_e": {"Ca": 1.59, "Ni": 1.52, "O": -1.11}, "charges_of_unlike_sites_e": {"O1": -1.07, "O2": -1.08, "O3": -1.06, "O4": -1.22}, "mean_basin_volumes_Å3": {"Ca": 11.2, "Ni": 6.8, "O": 12.0}}, "structure": {"cell": {"a": 19.141, "b": 5.238, "c": 5.245}, "sites": [["Ca", "4a", 0, 0.2416, 0], ["Ca", "8b", 0.1855, 0.2438, 0.0815], ["Ni", "8b", 0.0975, 0.2494, 0.5448], ["O", "4a", 0, 0.3225, 0.5506], ["O", "8b", 0.0833, 0.0399, 0.2548], ["O", "8b", 0.1112, 0.4628, 0.8301], ["O", "8b", 0.1953, 0.206, 0.5437]], "relaxed_in": "r²SCAN+U (U = 2.4 eV on Ni)", "starting_structure": "a calculated one from the Materials Project"}, "ground_state": {"method": "r²SCAN+U", "program": "our DFT code", "energy_above_hull_meV_per_atom": 76, "magnetic_order": "ferrimagnetic", "kind_of_order_is_decided_in_this_method": false}, "notes_on_the_results": {"notes": ["The remaining notes are on the crystal's structure and ground state.", "The magnetic order is undecided, since the lowest states are too close to rank with confidence.", "The crystal comes out as a metal with its U, which suits insulators: a U favours moments, and an order of charges or orbitals that would open a gap can be missed."]}, "run_times": {"this_property": ["Our DFT code, r²SCAN+U single point with Bader charges (24 atoms, 336 k-points, spin-polarised): 2.4 min on 16 vCPUs (AMD EPYC)."]}}